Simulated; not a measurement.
{"formula": "SrGa12O19", "space_group": "P6_3mc", "property": "effective masses", "method": {"name": "r²SCAN without spin–orbit coupling or phonons, as the bare bands' conductivity masses, averaged over each edge's carriers at 300 K", "program": "The DFT code and BoltzTraP2 26.3.1", "known_error": "In our tests against HSE06 with spin–orbit coupling, r²SCAN's mean masses were 8% off for the electrons of 12 semiconductors and 13% off for the holes of nine, which were mostly too light."}, "notes": ["A carrier's mass is the harmonic mean over directions.", "The distance to the next band is the least at one k-point, among the states within 0.1 eV of the edge.", "Values are capped at 50 mₑ. A heavier mass is only rough, and the interpolation's noise can make it far too light.", "The remaining notes are on the crystal's structure and ground state.", "The gap in r²SCAN is typically 20 to 30% too narrow, by our tests."], "structure": {"cell": {"a": 5.797, "c": 22.816}, "sites": [["Sr", "2b", "1/3", "2/3", -0.0005], ["Ga", "2a", 0, 0, 0.0074], ["Ga", "2a", 0, 0, 0.251], ["Ga", "2b", "1/3", "2/3", 0.2781], ["Ga", "2b", "1/3", "2/3", 0.4409], ["Ga", "2b", "1/3", "2/3", 0.5609], ["Ga", "2b", "1/3", "2/3", 0.7237], ["Ga", "6c", 0.1678, 0.8322, 0.8605], ["Ga", "6c", 0.1688, 0.8312, 0.1418], ["O", "2a", 0, 0, 0.1003], ["O", "2a", 0, 0, 0.3996], ["O", "2b", "1/3", "2/3", 0.1956], ["O", "2b", "1/3", "2/3", 0.8061], ["O", "6c", 0.1552, 0.8448, 0.698], ["O", "6c", 0.1557, 0.8443, 0.3029], ["O", "6c", 0.1821, 0.8179, 0.5014], ["O", "6c", 0.4955, 0.5045, 0.1009], ["O", "6c", 0.4956, 0.5044, 0.9011]], "relaxed_in": "r²SCAN", "starting_structure": "a calculated one from the Materials Project"}, "values": {"electron_mass_mₑ": 0.29, "electron_masses_by_direction_mₑ": {"in the ab plane": 0.28, "along c": 0.3}, "electron_density_of_states_mass_mₑ": 0.28, "effective_density_of_conduction_states_at_300_K_per_cm3": 3.8e+18, "conduction_bottom_at": "Γ", "distance_to_the_next_conduction_band_eV": 0.29, "hole_mass_mₑ": 2.9, "hole_masses_by_direction_mₑ": {"in the ab plane": 1.9, "along c": "over 50"}, "hole_density_of_states_mass_mₑ": 3.2, "effective_density_of_valence_states_at_300_K_per_cm3": 1.4e+20, "valence_top_at": "Γ", "distance_to_the_next_valence_band_eV": 0.0}, "ground_state": {"method": "r²SCAN", "program": "dft", "energy_above_hull_meV_per_atom": 0, "magnetic_order": "none"}, "notes_on_the_results": {"notes": ["Holes, whose edge lies at Γ: 1.93 mₑ in the ab plane and 280 along c, with a harmonic mean of 2.89. Their density-of-states mass, with all bands and valleys, is 3.16 mₑ. At the edge's own wavevector, the next band lies 0.01 eV lower. Among the states within 0.1 eV of the edge, that vertical distance falls to zero."]}, "run_times": {"this_property": ["r²SCAN single point with band energies, 6 runs (64 atoms, 16 k-points): from 26 s (bands at 16 k-points) to 7.7 min (bands at 320 k-points) on 16 vCPUs (AMD EPYC), summing to 17 min.", "BoltzTraP2, band interpolation and Boltzmann transport (64 atoms, 12 bands, 99 irreducible k-points): 12 s on 4 vCPUs (AMD EPYC).", "Together these used 4.6 vCPU-hours."]}}